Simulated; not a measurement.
{"formula": "Na3MnOS3", "space_group": "Cmc2_1", "property": "band gap", "method": {"name": "HSE06, without phonons or spin–orbit coupling", "program": "dft", "known_error": "In our tests on 44 magnetic insulators of 3d metals, HSE06 missed the measured gap, mostly an edge of absorption, by 0.7 eV on average, and was usually too wide."}, "notes": ["Coordinates of k are in the reciprocal axes of the conventional cell.", "The remaining notes are on the crystal's structure and ground state.", "r²SCAN can choose the wrong magnetic order, or give one to a crystal that really has none."], "structure": {"cell": {"a": 9.606, "b": 11.672, "c": 5.896}, "sites": [["Na", "4a", 0, 0.1231, 0], ["Na", "8b", 0.2063, 0.3803, 0.0348], ["Mn", "4a", 0, 0.2959, 0.4259], ["O", "4a", 0, 0.3033, 0.1468], ["S", "4a", 0, 0.1185, 0.5195], ["S", "8b", 0.1846, 0.3712, 0.5511]], "relaxed_in": "r²SCAN", "starting_structure": "a calculated one from the Open Quantum Materials Database"}, "values": {"band_gap_eV": 1.79, "gap_type": "direct", "valence_top_at": "zone-boundary point k = (0, 1, 0)", "conduction_bottom_at": "zone-boundary point k = (0, 1, 0)", "least_direct_gap_eV": 1.79}, "ground_state": {"method": "r²SCAN", "program": "dft", "energy_above_hull_meV_per_atom": 129, "band_gap_eV": 1.1, "magnetic_order": "ferromagnetic"}, "notes_on_the_results": {"notes": ["Both edges belong to the majority spin."]}, "run_times": {"this_property": ["HSE06 single point with band energies (16 atoms, 36 k-points, bands at 7 k-points, spin-polarised): 79 s on 16 vCPUs (Intel Xeon)."]}}